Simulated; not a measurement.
{"material": "amorphous Si₆₂B₁₈H₁₅C₅ at 2.402 g/cm³", "nominal_atomic_percent": {"B": 18.0, "C": 5.0, "H": 15.0, "Si": 62.0}, "how_its_cells_were_made": "Learned potentials (NEPs) cooled 6 melts of about 112 atoms (starting temperature 2200 to 2700 K) at 4.8 to 23 K/ps, at the stated density. Of several coolings of each, the amorphous one of lowest energy was annealed by the learned potential PET-MAD. The amorphous ones were 6 from NEP89. VASP, in r²SCAN+rVV10 without spin, then relaxed each glass's atoms at 0 K. Springs hindered gas molecules from forming while it was hot. The density is an input. So fast a quench leaves far more dangling bonds than a real film has, and the composition may really crystallise or unmix.", "remarks": ["Some of these results are doubtful; see the notes after them."], "cells": 6, "density": {"method": "It's an input.", "g_per_cm3": 2.4}, "pressure": {"method": "The static pressure at that density, in r²SCAN+rVV10 by our DFT code.", "known_error": "It was within 1.5 GPa of VASP's in 19 films. It depends on the quench, and isn't a prediction of a deposited film's stress.", "gpa": 3.6}, "thermal_conductivity": {"method": "Calculated by the harmonic theory of Allen and Feldman, in r²SCAN+rVV10 without spin, by our plane-wave PAW DFT code. That relaxed each cell's atoms again at its volume, to 0.003 eV/Å, and found its force constants by perturbation theory, at 500 eV and the k-point (¼, ¼, ¼). They were interpolated to 4×4×4 wavevectors. The long-ranged forces of the Born charges are left out in every cell, where the filled and empty levels at that k-point, which may be a defect's, lie within 0.5 eV, and the levels there are smeared by 0.05 eV. A mode's diffusivity sums its couplings to the others by the heat flux, and we gave that sum's delta function a Gaussian's standard deviation of 1.2 to 1.3 meV, which is four spacings of the lower half of the modes. The modes have Bose–Einstein statistics, and the structure is frozen at every temperature. Anharmonicity, the long free paths of sound waves, any electrons' heat and a film's interfaces are left out.", "known_error": "It failed its check, and can read far too low. For 17 films of silicon nitride, silicon and carbon at room temperature, it gave a median 0.7 of the measured value, and 0.4 to 1.0 for eight in ten. It told them apart no better than one constant does. Hydrogenated silicon came out at a third of the measured value, and a bulk diamond-like carbon at under a tenth. Three carbon films read 0.8 to 1.5 at room temperature, and 0.4 to 0.9 at 100 K.", "numerical_tests": "In tests on ten networks' cells, more k-points moved the value at 300 K by 1% or less, and the Born charges' forces by up to 3%. Twice the atoms raised silicon's by 11%. VASP's force constants, with our own sum, agreed within about 1% in one cell.", "cautions": ["Some of these results are doubtful; see the notes after them."], "at_300_k_w_per_m_k": 0.695, "its_standard_error_over_the_cells": 0.01, "by_cell_at_300_k_w_per_m_k": {"1": 0.723, "2": 0.671, "3": 0.684, "4": 0.725, "5": 0.668, "6": 0.7}, "thermal_diffusivity_at_300_k_mm2_per_s": 0.352, "by_temperature_w_per_m_k": {"100 K": 0.402, "150 K": 0.536, "200 K": 0.615, "250 K": 0.664, "300 K": 0.695, "400 K": 0.73, "500 K": 0.748, "600 K": 0.759}, "notes_on_the_results": {"cautions": ["In every cell, halving or doubling the Gaussian changes the value at 100 K by 10 to 17%."]}}, "minimum_thermal_conductivity": {"method": "Cahill and Pohl's formula, for comparison, with the speeds of sound from Voigt's averages of VASP's r²SCAN+rVV10 elastic constants. For those a learned potential proposed how the ions follow a strain.", "known_error": "For 17 films, the value at 300 K was a median 0.75 of the measured one, and 0.55 to 1.5 for eight in ten. It told them apart no better than one constant does.", "longitudinal_and_transverse_speeds_km_per_s": [8.12, 4.58], "at_300_k_w_per_m_k": 1.3, "at_high_temperature_w_per_m_k": 1.7}, "thermodynamics": {"method": "Our harmonic sums over the same r²SCAN+rVV10 modes of our DFT code, at constant volume.", "known_error": "They weren't checked against measurements. They leave out anharmonicity, expansion, the glass transition and the configurational entropy.", "heat_capacity_j_per_g_k": {"100 K": 0.296, "150 K": 0.475, "200 K": 0.622, "250 K": 0.735, "300 K": 0.821, "400 K": 0.938, "500 K": 1.01, "600 K": 1.06}, "vibrational_entropy_at_300_k_j_per_k_and_mole_of_atoms": 15.5, "zero_point_energy_mev_per_atom": 101.0}, "vibrations": {"method": "Our sums over the same harmonic r²SCAN+rVV10 modes and Allen–Feldman diffusivities of our DFT code, with the cells pooled. A participation ratio is 1 where all atoms share a mode's energy equally.", "known_error": "They weren't checked against measurements. In four cells of various glasses, VASP's wavenumbers agreed within about 5 cm⁻¹ (root mean square). So small a cell describes the lowest band poorly, and overstates a localised mode's participation ratio.", "columns": ["per cent of the modes", "their mean diffusivity in mm²/s", "per cent of the conductivity at 300 K", "their mean participation ratio at Γ"], "by_wavenumber_per_cm": {"0 to 200": [21.8, 0.64, 57.9, 0.39], "200 to 400": [24.9, 0.358, 32.5, 0.37], "400 to 600": [26.6, 0.117, 9.0, 0.25], "600 to 800": [11.1, 0.02, 0.4, 0.07], "800 to 1000": [7.2, 0.012, 0.1, 0.06], "1000 to 1200": [2.1, 0.003, 0.0, 0.03], "1200 to 1400": [0.7, 0.003, 0.0, 0.03], "1400 to 1600": [0.7, 0.001, 0.0, 0.03], "1800 to 2000": [0.1, 0.0, 0.0, 0.01], "2000 to 2200": [0.6, 0.0, 0.0, 0.01], "2200 to 2400": [0.7, 0.0, 0.0, 0.01], "2400 to 2600": [1.7, 0.001, 0.0, 0.01], "2600 to 2800": [0.3, 0.0, 0.0, 0.01], "2800 to 3000": [0.3, 0.0, 0.0, 0.02], "3000 to 3200": [1.0, 0.001, 0.0, 0.02]}}, "notes_on_the_results": {"remarks": ["The cells together hold free molecules, which a real film might lose: 1 CH4."]}, "run_times": ["r²SCAN+rVV10 relaxation, perturbation theory and Allen–Feldman sums in our DFT code, 6 runs (109 to 115 atoms): 608 to 867 s each on 16 vCPUs (AMD EPYC)."]}